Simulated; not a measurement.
{"material": "amorphous Al₂Zr₂O₇ on GaN", "family": "amorphous insulators on GaN and silicon carbide", "design": {"channel": "GaN", "host": "Zr", "guest": "Al", "share": 0.5, "nitrogen": 0}, "what": "one cell of amorphous Al₂Zr₂O₇", "formula": "Al20Zr20O70", "method": "Quenched from the melt with the learned potential PET-MAD, which also gave the vibrations, and relaxed with its cell in r²SCAN (our DFT code). The gap with vibrations is from one snapshot, so its difference from the gap at rest is noisy. A gap is at Γ. It passes over one filled level for every 20 anions, and up to as many empty ones that are spread over fewer than ten atoms. The optical permittivity is from r²SCAN in VASP.", "check_against_measurements": {"summary": "Barriers for holes were compared with 18 photoemission values from three groups, mostly of simple oxides on GaN. A change of insulator within one group's values was 0.63 eV off, against 1.03 eV for predicting no change, but among the metal oxides alone it was hardly better than predicting no change. Barriers for electrons failed the same check (1.6 eV off, no better than no change), and oxynitrides, the interface's own dipole and the other properties are unchecked.", "properties": {"barrier for holes": {"bar": "missed, with an error in a change of 0.63 eV, where 0.5 was allowed and predicting no change gives 1.03", "least_change_taken_as_resolved": "0.65 eV"}}, "failed": {"barrier for electrons": "an error in a change of 1.63 eV, against a bar of 0.50 and 1.60 for predicting no change"}}, "known_limit": "Against 12 measured cases on GaN and SiC, ten of this method's conduction edges were within about 0.8 eV, as often high as low. MgO's was about 3 eV too low, and that of an oxide of Al and Ti 1.5 eV too high. So a change in the barrier for electrons between insulators was no better than predicting none.", "caveats": ["By our own rule, a cell is partly crystallised if its cations' strongest Bragg peak is over half a perfect crystal's. Glassy ones have 0.15 to 0.4 of it, and some lie between.", "The hybrid's gaps of these glasses can miss those of real films by about 2 eV either way. Silica's is 9.9 eV against a measured 8.9 (Afanas'ev and Stesmans, 2000), and MgO's barriers on GaN are 2.3 eV for holes and 0.1 for electrons, against a measured 1.2 and 2.8 (Supardan and colleagues, 2019)."], "quench_ps": 13.8, "partly_crystallised": false, "density_g_cm3": 4.313, "optical_permittivity_zz": 3.694, "gap_ev": {"r2scan": 4.463, "hse06": 5.599, "dielectric_dependent_pbe0": 6.572, "dielectric_dependent_pbe0_with_vibrations": 6.319}, "cations": {"Al": {"anions_around": 4.3, "median_bond_angstrom": 1.79}, "Zr": {"anions_around": 6.75, "median_bond_angstrom": 2.147}}, "largest_force_left_ev_angstrom": 0.034, "structure_from_learned_potential": {"lattice_angstrom": [[11.046, 0.0, 0.0], [0.0, 11.046, 0.0], [0.0, 0.0, 11.046]], "sites_fractional": [["O", 0.3687, 0.4858, 0.0741], ["O", 0.9598, 0.1456, 0.8179], ["O", 0.6667, 0.7047, 0.0229], ["O", 0.0499, 0.5676, 0.9164], ["O", 0.7779, 0.3265, 0.2472], ["Al", 0.2694, 0.2684, 0.6441], ["O", 0.0071, 0.575, 0.5008], ["O", 0.5043, 0.1944, 0.1635], ["O", 0.8747, 0.965, 0.9607], ["Zr", 0.6368, 0.2062, 0.2913], ["O", 0.7341, 0.0493, 0.3523], ["Al", 0.5312, 0.782, 0.0544], ["O", 0.8137, 0.4165, 0.4735], ["O", 0.1922, 0.0793, 0.3599], ["Al", 0.4166, 0.4003, 0.3926], ["O", 0.3591, 0.9378, 0.4912], ["Al", 0.8182, 0.1052, 0.0076], ["Zr", 0.9156, 0.4998, 0.8047], ["Al", 0.302, 0.5668, 0.6788], ["Zr", 0.8038, 0.0054, 0.5212], ["Al", 0.3451, 0.6104, 0.1719], ["O", 0.3713, 0.2827, 0.5096], ["O", 0.6332, 0.8109, 0.7594], ["Al", 0.6999, 0.9552, 0.2106], ["O", 0.1928, 0.3799, 0.9901], ["O", 0.1655, 0.9765, 0.7193], ["O", 0.3797, 0.8808, 0.7184], ["O", 0.0779, 0.9031, 0.1419], ["O", 0.1484, 0.2273, 0.1548], ["O", 0.5684, 0.9329, 0.0852], ["O", 0.7058, 0.1813, 0.925], ["Al", 0.6803, 0.4597, 0.2277], ["O", 0.2827, 0.8741, 0.937], ["O", 0.9264, 0.6855, 0.0862], ["O", 0.2931, 0.9418, 0.2058], ["O", 0.9066, 0.9057, 0.66], ["Zr", 0.9551, 0.2895, 0.2154], ["Zr", 0.6692, 0.3923, 0.5658], ["Zr", 0.4628, 0.1131, 0.5184], ["O", 0.7141, 0.0963, 0.1331], ["Zr", 0.1638, 0.6109, 0.3903], ["O", 0.5633, 0.3903, 0.3084], ["O", 0.4384, 0.6494, 0.6953], ["O", 0.8166, 0.856, 0.1672], ["O", 0.2307, 0.2273, 0.8231], ["Zr", 0.3595, 0.3897, 0.9071], ["O", 0.9912, 0.9919, 0.4465], ["Al", 0.6796, 0.7363, 0.3813], ["Zr", 0.6563, 0.3697, 0.9136], ["O", 0.7324, 0.3348, 0.7312], ["O", 0.7954, 0.7985, 0.4705], ["O", 0.3326, 0.3037, 0.2828], ["O", 0.3518, 0.1236, 0.6653], ["Zr", 0.0816, 0.2364, 0.9527], ["Al", 0.0812, 0.6952, 0.8291], ["O", 0.0368, 0.819, 0.913], ["Zr", 0.5479, 0.1029, 0.0091], ["Zr", 0.9975, 0.9695, 0.8049], ["Al", 0.3487, 0.7714, 0.8337], ["O", 0.1048, 0.432, 0.3399], ["O", 0.963, 0.3778, 0.6744], ["O", 0.3032, 0.4158, 0.7264], ["Zr", 0.4279, 0.8601, 0.3335], ["Zr", 0.9658, 0.7553, 0.5423], ["O", 0.1308, 0.0507, 0.949], ["Zr", 0.3016, 0.0518, 0.8364], ["O", 0.4634, 0.7202, 0.9248], ["O", 0.2314, 0.6718, 0.7848], ["O", 0.6083, 0.2294, 0.4784], ["Zr", 0.3261, 0.1341, 0.2195], ["Al", 0.8747, 0.2492, 0.7309], ["O", 0.0073, 0.4367, 0.131], ["O", 0.4408, 0.7327, 0.1759], ["Al", 0.042, 0.5796, 0.0748], ["O", 0.0278, 0.7489, 0.3555], ["O", 0.3403, 0.0875, 0.0332], ["O", 0.975, 0.6637, 0.7158], ["Al", 0.2578, 0.8995, 0.6092], ["Al", 0.7762, 0.7016, 0.1354], ["Zr", 0.1304, 0.8966, 0.3241], ["Al", 0.5284, 0.6183, 0.5689], ["Al", 0.2134, 0.9518, 0.0565], ["Al", 0.0767, 0.1329, 0.4551], ["O", 0.4673, 0.0625, 0.3381], ["O", 0.9382, 0.1799, 0.0744], ["O", 0.9735, 0.2336, 0.3854], ["O", 0.1784, 0.6067, 0.157], ["Al", 0.9475, 0.8525, 0.057], ["O", 0.1287, 0.2429, 0.5626], ["O", 0.1439, 0.8076, 0.5489], ["Zr", 0.9949, 0.3918, 0.4951], ["O", 0.8447, 0.1542, 0.6033], ["O", 0.9286, 0.3467, 0.8971], ["O", 0.6641, 0.573, 0.6428], ["O", 0.5027, 0.4732, 0.5133], ["Al", 0.5427, 0.9319, 0.726], ["O", 0.332, 0.5253, 0.3098], ["O", 0.4955, 0.0259, 0.8479], ["O", 0.602, 0.0087, 0.5981], ["O", 0.7216, 0.6176, 0.2665], ["Zr", 0.6126, 0.6479, 0.8258], ["O", 0.4874, 0.2678, 0.9268], ["O", 0.7561, 0.5379, 0.8696], ["Zr", 0.2158, 0.4034, 0.1807], ["O", 0.2668, 0.7643, 0.3441], ["O", 0.5196, 0.4819, 0.8562], ["O", 0.5349, 0.7197, 0.4502], ["O", 0.6694, 0.4388, 0.0732], ["O", 0.6137, 0.8519, 0.2951], ["O", 0.2503, 0.5622, 0.535]]}, "structure_after_r2scan": {"lattice_angstrom": [[10.783, -0.023, -0.101], [-0.023, 11.181, -0.32], [-0.101, -0.32, 11.136]], "sites_fractional": [["O", 0.3755, 0.4846, 0.085], ["O", 0.9674, 0.1461, 0.8162], ["O", 0.6604, 0.7044, 0.0264], ["O", 0.0409, 0.5672, 0.9069], ["O", 0.7814, 0.3288, 0.2516], ["Al", 0.2831, 0.2739, 0.6283], ["O", 0.9925, 0.581, 0.4806], ["O", 0.5088, 0.1948, 0.1756], ["O", 0.8721, 0.9668, 0.9589], ["Zr", 0.6471, 0.2062, 0.2998], ["O", 0.7366, 0.0469, 0.3529], ["Al", 0.5233, 0.7841, 0.0548], ["O", 0.8202, 0.415, 0.4877], ["O", 0.1866, 0.0856, 0.3441], ["Al", 0.4181, 0.405, 0.3948], ["O", 0.3502, 0.9463, 0.4899], ["Al", 0.8196, 0.1057, 0.0141], ["Zr", 0.9024, 0.4987, 0.7931], ["Al", 0.2935, 0.5527, 0.6732], ["Zr", 0.8049, 0.0035, 0.5218], ["Al", 0.3443, 0.613, 0.1797], ["O", 0.3835, 0.2787, 0.5022], ["O", 0.6298, 0.8023, 0.7655], ["Al", 0.6967, 0.9533, 0.2105], ["O", 0.1847, 0.3975, 0.9896], ["O", 0.1671, 0.9767, 0.7113], ["O", 0.3833, 0.8757, 0.7103], ["O", 0.0761, 0.9044, 0.1298], ["O", 0.1571, 0.2348, 0.1446], ["O", 0.5626, 0.9342, 0.0912], ["O", 0.7071, 0.1804, 0.9323], ["Al", 0.6822, 0.4591, 0.2336], ["O", 0.2827, 0.877, 0.922], ["O", 0.927, 0.6847, 0.0807], ["O", 0.2938, 0.9423, 0.1996], ["O", 0.9102, 0.9058, 0.6564], ["Zr", 0.9625, 0.3014, 0.2207], ["Zr", 0.6686, 0.3939, 0.5674], ["Zr", 0.4697, 0.1102, 0.5229], ["O", 0.7181, 0.0933, 0.1377], ["Zr", 0.1614, 0.621, 0.3943], ["O", 0.5725, 0.3927, 0.3245], ["O", 0.4291, 0.6458, 0.6939], ["O", 0.8157, 0.8556, 0.1624], ["O", 0.2436, 0.227, 0.8531], ["Zr", 0.3587, 0.3873, 0.9113], ["O", 0.9991, 0.9939, 0.4434], ["Al", 0.6749, 0.7374, 0.38], ["Zr", 0.6626, 0.3671, 0.9189], ["O", 0.7364, 0.3396, 0.7291], ["O", 0.7947, 0.8028, 0.4683], ["O", 0.3329, 0.312, 0.2838], ["O", 0.3596, 0.1374, 0.6704], ["Zr", 0.0795, 0.2433, 0.9547], ["Al", 0.0734, 0.6894, 0.8225], ["O", 0.0289, 0.8165, 0.9041], ["Zr", 0.5479, 0.1049, 0.0154], ["Zr", 0.9994, 0.9706, 0.8076], ["Al", 0.3483, 0.7663, 0.8197], ["O", 0.0976, 0.4325, 0.3276], ["O", 0.975, 0.3741, 0.6733], ["O", 0.3035, 0.4074, 0.7269], ["Zr", 0.4226, 0.8712, 0.3253], ["Zr", 0.9611, 0.7516, 0.5433], ["O", 0.1309, 0.0504, 0.9457], ["Zr", 0.3034, 0.0537, 0.8337], ["O", 0.4545, 0.7174, 0.9241], ["O", 0.2251, 0.6627, 0.7801], ["O", 0.6189, 0.224, 0.4848], ["Zr", 0.3244, 0.1399, 0.2207], ["Al", 0.8833, 0.2516, 0.7334], ["O", 0.9972, 0.4365, 0.1206], ["O", 0.4362, 0.7366, 0.1749], ["Al", 0.0399, 0.5728, 0.0652], ["O", 0.0271, 0.7567, 0.3568], ["O", 0.3439, 0.0825, 0.0379], ["O", 0.9628, 0.6556, 0.7079], ["Al", 0.2574, 0.8909, 0.6035], ["Al", 0.7763, 0.6985, 0.1362], ["Zr", 0.1221, 0.9009, 0.3091], ["Al", 0.534, 0.6246, 0.5757], ["Al", 0.2161, 0.9528, 0.0473], ["Al", 0.0768, 0.1366, 0.4497], ["O", 0.4669, 0.0625, 0.3409], ["O", 0.9411, 0.1881, 0.0759], ["O", 0.9758, 0.2414, 0.3883], ["O", 0.1752, 0.6057, 0.1588], ["Al", 0.9408, 0.8491, 0.0467], ["O", 0.1378, 0.2439, 0.558], ["O", 0.1543, 0.7751, 0.5567], ["Zr", 0.0132, 0.3997, 0.4999], ["O", 0.8504, 0.1498, 0.6076], ["O", 0.9173, 0.3468, 0.887], ["O", 0.6684, 0.573, 0.6535], ["O", 0.4945, 0.4797, 0.5222], ["Al", 0.5481, 0.9262, 0.7272], ["O", 0.3322, 0.5352, 0.3178], ["O", 0.4993, 0.0251, 0.849], ["O", 0.6066, 0.0016, 0.6023], ["O", 0.7221, 0.6195, 0.2656], ["Zr", 0.6095, 0.6427, 0.8347], ["O", 0.4902, 0.27, 0.9426], ["O", 0.7538, 0.5377, 0.8832], ["Zr", 0.2188, 0.4094, 0.1787], ["O", 0.2626, 0.771, 0.3409], ["O", 0.5196, 0.4751, 0.8568], ["O", 0.538, 0.7181, 0.4577], ["O", 0.6719, 0.4379, 0.0802], ["O", 0.6123, 0.8513, 0.2969], ["O", 0.2144, 0.5212, 0.538]]}, "run_times": ["r²SCAN and HSE06 on the channel's crystal in our DFT code (4 atoms): 11 s on 16 vCPUs (Intel Xeon).", "melt, quench and vibrations of the glass with PET-MAD, 6 runs (110 atoms): 1,083 to 4,447 s each on 4 vCPUs (AMD EPYC, Intel Xeon).", "r²SCAN relaxation of the glass in our DFT code, 6 runs (110 atoms): 102 to 348 s each on 16 vCPUs (AMD EPYC, Intel Xeon).", "levels of the glass in our DFT code, once with HSE06 and twice with dielectric-dependent PBE0, 6 runs (110 atoms): 188 to 1,112 s each on 16 vCPUs (AMD EPYC, Intel Xeon).", "melt and quench of the insulator on the channel with PET-MAD, 10 runs (287 atoms): 659 to 1,828 s each on 16 vCPUs (AMD EPYC, Intel Xeon).", "r²SCAN relaxation of the stack in our DFT code, 10 runs (377 atoms): 297 to 1,353 s each on 16 vCPUs (AMD EPYC, Intel Xeon)."]}